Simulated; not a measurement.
{"formula": "Li3VO4", "space_group": "Pnma", "property": "dielectric response", "method": {"name": "r²SCAN perturbation theory, at 0 K", "program": "dft", "known_error": "In our tests against measurements, in r²SCAN, electronic permittivities under 5, in transition metals' compounds, were typically 10% off (4 crystals), and static ones under 20 were 4% off (85, mostly measured at room temperature)."}, "notes": ["The indices and the reflectance, at normal incidence, hold well below the gap and above the vibrations, and the polarisability is by Clausius and Mossotti's relation. A single permittivity is a mean over directions, and the single index and the reflectance follow from the mean electronic permittivity. The principal indices are listed lowest first, and the birefringence is their spread.", "Tensors have x along a and y in the plane of a and b, and a Born tensor is that of the atom at its site's listed position, with a row for each direction of the field. An element's sites are numbered in the structure's order.", "The listed frequencies are harmonic, at Γ and transverse, with each degenerate set given once. Stability away from Γ wasn't calculated.", "The remaining notes are on the crystal's structure and ground state.", "In a chromate or an alkali metal's vanadate, the gap in r²SCAN can be too wide, as four were by 15 to 23% in our tests."], "structure": {"cell": {"a": 10.795, "b": 6.294, "c": 5.052}, "sites": [["Li", "4c", 0.079, 0.25, 0.1931], ["Li", "8d", 0.1665, 0.5042, 0.812], ["V", "4c", 0.4141, 0.25, 0.8169], ["O", "4c", 0.0635, 0.25, 0.7942], ["O", "4c", 0.4137, 0.25, 0.157], ["O", "8d", 0.1616, 0.5275, 0.2073]], "relaxed_in": "r²SCAN", "starting_structure": "a calculated one from the Materials Project"}, "values": {"static_permittivity": 6.58, "electronic_permittivity": 3.0, "ionic_permittivity": 3.58, "refractive_index": 1.73, "principal_refractive_indices": [1.707, 1.737, 1.751], "birefringence": 0.044, "reflectance_below_the_gap": 0.072, "electronic_polarisability_Å3_per_formula_unit": 8.19, "static_permittivity_tensor": [[5.75, 0, 0], [0, 6.12, 0], [0, 0, 7.87]], "electronic_permittivity_tensor": [[2.91, 0, 0], [0, 3.02, 0], [0, 0, 3.07]], "born_charges_e": [{"site": "Li1", "mean": 1.12, "tensor": [[0.82, 0, 0.1], [0, 1.35, 0], [-0.2, 0, 1.17]]}, {"site": "Li2", "mean": 1.12, "tensor": [[1.24, 0.18, -0.1], [-0.17, 0.97, 0.16], [0.18, -0.14, 1.14]]}, {"site": "V", "mean": 3.19, "tensor": [[2.95, 0, -0.02], [0, 3.32, 0], [0.06, 0, 3.31]]}, {"site": "O1", "mean": -1.59, "tensor": [[-2.46, 0, -0.56], [0, -1.04, 0], [-0.59, 0, -1.28]]}, {"site": "O2", "mean": -1.61, "tensor": [[-0.87, 0, -0.01], [0, -1.01, 0], [0.03, 0, -2.95]]}, {"site": "O3", "mean": -1.67, "tensor": [[-1.47, 0.56, 0.2], [0.82, -2.28, -0.55], [0.34, -0.5, -1.26]]}], "infrared_active_frequencies_cm-1": [96, 166, 228, 241, 269, 292, 312, 322, 329, 351, 358, 366, 369, 375, 380, 383, 384, 393, 426, 445, 473, 473, 481, 483, 486, 489, 507, 508, 804, 804, 818, 849, 857, 861, 946], "permittivity_that_each_adds": [0.02, 0.04, 0.0, 0.01, 0.0, 0.02, 0.22, 0.03, 0.05, 0.23, 0.65, 0.0, 0.01, 0.06, 0.09, 0.11, 0.0, 0.04, 0.04, 0.53, 0.44, 0.06, 0.03, 0.03, 0.14, 0.01, 0.02, 0.0, 0.24, 0.27, 0.0, 0.0, 0.04, 0.13, 0.0], "other_optical_frequencies_cm-1": [82, 124, 132, 133, 138, 142, 151, 162, 174, 195, 197, 212, 225, 242, 264, 296, 309, 312, 312, 314, 323, 329, 339, 351, 354, 356, 366, 377, 386, 400, 411, 427, 433, 441, 448, 449, 459, 463, 465, 467, 475, 476, 477, 481, 488, 492, 495, 505, 587, 797, 804, 810, 812, 835, 845, 853, 856, 878], "highest_polar_longitudinal_frequency_cm-1": 954}, "measured": ["Measured on Li3VO4 (Pmn21): highest zone-centre phonon 884 cm⁻¹ (powder, infrared absorption).", "Measured on Li3VO4 (Pmn21): static permittivity 6.65 (powder, microwave dielectric measurement)."], "ground_state": {"method": "r²SCAN", "program": "dft", "energy_above_hull_meV_per_atom": 5, "magnetic_order": "none"}, "notes_on_the_results": {"notes": ["Of the 3.58 that the ions add to the mean permittivity, 0.65 comes from the vibration at 358 cm⁻¹ (kinetic energy 78% Li and 16% O), 0.53 from that at 445 cm⁻¹ (87% Li and 13% O) and 0.44 from that at 473 cm⁻¹ (50% O and 48% Li). The lowest vibration that adds 0.1 or more is at 312 cm⁻¹ (85% Li and 11% O), and adds 0.22. The polar vibrations' mean frequency, weighted by what each adds and taken over inverse squares, is 426 cm⁻¹. That leaves out those under 312 cm⁻¹, which together add only 0.10.", "The lowest optical vibration's kinetic energy is 48% O, 40% V and 13% Li, and the highest one's 68% O and 30% V.", "The structure's symmetry forbids piezoelectricity.", "The remaining notes are on the crystal's structure and ground state.", "The crystal lies 5 meV per atom above another structure of this formula, a measured one (COD 1528868) in space group Pmn2_1."]}, "run_times": {"this_property": ["r²SCAN DFPT Γ-point phonons, permittivity and Born charges with their ground state (32 atoms, 36 k-points, further k-points of its own for the field's response): 60 s on 16 vCPUs (AMD EPYC)."]}}